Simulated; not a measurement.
{"formula": "Ba12P5N2", "space_group": "C2/m", "property": "relaxed structure and formation energy", "method": {"name": "r²SCAN+rVV10", "program": "dft"}, "notes": ["A learned potential took the relaxation's first steps, and DFT finished it. No distortion of lower symmetry was looked for, except any that an order of spins or orbitals brings, so the crystal may be unstable against one.", "A label such as Ba1 counts that element's sites, in the structure's order.", "The formation energy is relative to bcc Ba, black P (measured enthalpies usually start from red P or else from white P, which lies higher) and N₂ molecules.", "Our list of phases has no other structure of this formula, so none was compared.", "Its gap is called direct or indirect in the zone of the magnetic cell, which is twice as large as the crystal's primitive cell and folds its bands.", "r²SCAN+rVV10 can choose the wrong magnetic order, or give one to a crystal that really has none."], "structure": {"cell": {"a": 17.527, "b": 8.133, "c": 10.165, "beta": 106.41}, "sites": [["Ba", "4i", 0.0078, 0, 0.3218], ["Ba", "4i", 0.4986, 0, 0.3118], ["Ba", "8j", 0.1483, 0.2537, 0.0711], ["Ba", "8j", 0.1666, 0.2598, 0.5876], ["P", "2a", 0, 0, 0], ["P", "4i", 0.3047, 0, 0.1496], ["P", "4i", 0.3144, 0, 0.6601], ["N", "4h", 0, 0.2472, 0.5]], "relaxed_in": "r²SCAN+rVV10", "before_relaxation": {"source": "a calculated one from the Alexandria database", "space_group": "C2/m", "cell": {"a": 17.782, "b": 8.239, "c": 10.258, "beta": 106.38}, "sites": [["Ba", "4i", 0.0075, 0, 0.3214], ["Ba", "4i", 0.4995, 0, 0.3122], ["Ba", "8j", 0.1492, 0.2509, 0.071], ["Ba", "8j", 0.1677, 0.2611, 0.5887], ["P", "2a", 0, 0, 0], ["P", "4i", 0.3064, 0, 0.1491], ["P", "4i", 0.3149, 0, 0.6621], ["N", "4h", 0, 0.2476, 0.5]]}}, "values": {"formation_energy_eV_per_atom": -0.98, "energy_above_hull_meV_per_atom": 53, "cohesive_energy_eV_per_atom": 3.82, "band_gap_eV": 0.18, "gap_is_direct": false, "least_direct_gap_eV": 0.23, "density_g_per_cm3": 4.37, "volume_Å3_per_atom": 36.58, "magnetic_order": "antiferromagnetic", "kind_of_order_is_decided_in_this_method": true, "net_moment_μB_per_formula_unit": 0.0, "dimensions_of_bonding": 3, "is_polar": false, "nearest_neighbours_Å": {"Ba–N": 2.74, "Ba–P": 3.21}, "neighbours": {"Ba1": "2 N at 2.74 Å (95° apart) and 1 P at 3.23 Å [BaN₂P, flat, with angles of 95 and 132°]", "Ba2": "2 N at 2.80 Å (94° apart) and 2 P at 3.21 and 3.33 Å [BaN₂P₂, with angles of 94, 97, 99 and 157°]", "Ba3": "4 P at 3.24 to 3.34 Å [BaP₄, with angles of 100 to 125°]", "Ba4": "1 N at 2.80 Å and 3 P (1 at 3.23, 1 at 3.26 and 1 at 3.28 Å) [BaNP₃, with angles of 96 to 138°]", "P1": "6 Ba (2 at 3.23 and 4 at 3.24 Å)", "P2 and P3": "7 Ba at 3.21 to 3.34 Å", "N": "6 Ba (2 at 2.74 and 4 at 2.80 Å)"}, "shortest_distances_of_other_pairs_Å": {"Ba–Ba": 3.71}, "lowest_mixture_of_other_formulas": [{"formula": "Ba5P3", "space_group": "P6_3/mcm", "share_of_atoms": 0.421, "formation_energy_eV_per_atom": -1.191, "structure_is_by_analogy": true}, {"formula": "Ba2N", "space_group": "R-3m", "share_of_atoms": 0.316, "formation_energy_eV_per_atom": -0.637, "structure_is_from": "the Materials Project"}, {"formula": "Ba3P2", "space_group": "I-42d", "share_of_atoms": 0.263, "formation_energy_eV_per_atom": -1.259, "structure_is_from": "the Materials Project"}], "energy_above_that_mixture_meV_per_atom": 53}, "notes_on_the_results": {"notes": ["The hull is built from a list of measured and predicted phases of these elements, in the same method. Most of those were relaxed by a learned potential and then loosely by DFT, which in a few left the potential's cell as it was. Unlike the crystal, the competing phases and elements weren't searched for opposed orders of spins that no one atom holds, which could lower some of them.", "Through its 1 to 4 P and 0 to 2 N, each Ba shares edges with 1 to 5 Ba, and corners with 12 to 15 Ba (Ba–N/P–Ba 81 to 180°).", "Each spin is spread over several atoms or lies between them. The spin density's absolute value adds up to 2.62 μB per formula unit, and the moments within atomic spheres, without their signs, to 0.38. The state that counts as parallel spins has a net moment of 1.00 μB per formula unit, though part of that state's own spin density is opposed, so that its absolute value adds up to 2.59."], "on_the_method": {"known_error": "On compounds with a large volume per atom in our tests, it missed measured formation enthalpies by 0.06 eV per atom and volumes by 1.7% on average. Its competing phases and elements may have used any of our builds. Put on one zero, their energies agreed within 0.13 meV per atom in nine of ten, but about one magnetic run in fifty ended in another state."}}, "run_times": {"relaxation_and_ground_state": ["The learned potential PET-MAD, first guess at the structure, which DFT may not use (19 atoms): 15 s on 4 vCPUs (AMD EPYC).", "r²SCAN+rVV10 single point, 11 runs (19 atoms): from 8 s (15 k-points, spin-polarised) to 1.7 min (72 k-points, spin-polarised, light settings) on 16 vCPUs, summing to 8.2 min.", "r²SCAN+rVV10 relaxation, 5 runs (19 atoms): from 26 s (144 k-points, 2 steps) to 2.3 min (72 k-points, spin-polarised, 4 steps) on 16 vCPUs, summing to 5.8 min.", "r²SCAN+rVV10 single point, 14 runs (spin-polarised, light settings): from 20 s (19 atoms, 16 k-points) to 2.4 min (38 atoms, 9 k-points) on 4 vCPUs (Intel Xeon), summing to 19 min.", "r²SCAN+rVV10 single point, 5 runs (38 atoms, spin-polarised): from 2.0 min to 5.5 min (both of those: 50 k-points) on 16 vCPUs (Intel Xeon), summing to 16 min.", "r²SCAN+rVV10 relaxation (38 atoms, 50 k-points, spin-polarised, 5 steps): 2.5 min on 16 vCPUs (Intel Xeon).", "r²SCAN+rVV10 single point with band energies, 3 runs (38 atoms, 50 k-points, spin-polarised): from 5.4 min (bands at 74 k-points) to 8.7 min (bands at 60 k-points) on 16 vCPUs (Intel Xeon), summing to 21 min.", "Together these used 16 vCPU-hours."]}}